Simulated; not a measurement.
{"series": "A molecule breaks one of a surface atom's bonds (the etchant: HX; the proton's relay: none; the surface: Si(100)-(2×1), with one X on each dimer atom; the site: 1; the bond: to *Si (a back bond); the atom's end groups: X; the atom's bonds to the solid: 3)", "what_changes": "the halogen X", "about": "These values are gathered from the members' own records, and the series may have further members that aren't given here. A pair of members is compared in the methods that have both. The methods disagree on it if two put it in opposite orders, each by more than any stated margin, and it's otherwise too close to tell if one is within that margin. Signs are counted likewise. A percentage is null where the mean size is within the margin. Agreement between methods doesn't show that they're right.", "quantities": [{"quantity": "the barrier from the lowest earlier minimum on the surface to the saddle, in eV", "methods_and_checks": [{"for": ["F", "Cl"], "about": "Plane-wave PAW DFT on slabs in the DFT code, with no zero-point terms. A learned potential proposed the structures, r²SCAN+rVV10 converged them, and any other method is a single point on those. Where 17 saddles from the same search were set against experiments, mostly for small molecules on silicon and metals, r²SCAN+rVV10's energy from the gas was off by 0.38 eV on average (70% of their mean size), and too low in 16. Against seven measured activation energies of eliminations from silanes, halodisilanes and germanes in the gas, r²SCAN+rVV10 with zero-point terms was off by 0.18 eV on average (8%), and missed our mark on the changes between like reactions (0.28 eV off, or about 100% of their mean size). On those molecules ωB97M-V (7%) and CCSD(T) (5%) met our marks. The highest step of one atom's removal didn't predict the measured activation energies of eight whole etches of Si and SiO₂, and missed our mark. Three of those, all by halogens or their atoms, had a stage for which no path to a stable product was found, and the other five were off by 0.8 eV on average (about 80%). RPBE has no dispersion term, so can put a state that dispersion binds, as it does a large adsorbed molecule, far too high. The methods' agreement is therefore also counted without it. A value “on a cluster” is a hybrid's on the slab, corrected to the named method on a cluster that is cut from it, and so isn't independent of that hybrid's."}, {"for": ["Br"], "about": "Plane-wave PAW DFT on slabs in the DFT code, with no zero-point terms. A learned potential proposed the structures, r²SCAN+rVV10 converged them, and any other method is a single point on those. Where 17 saddles from the same search were set against experiments, mostly for small molecules on silicon and metals, r²SCAN+rVV10's energy from the gas was off by 0.38 eV on average (70% of their mean size), and too low in 16. Against seven measured activation energies of eliminations from silanes, halodisilanes and germanes in the gas, r²SCAN+rVV10 with zero-point terms was off by 0.18 eV on average (8%), and missed our mark on the changes between like reactions (0.28 eV off, or about 100% of their mean size). On those molecules ωB97M-V (7%) and CCSD(T) (5%) met our marks. The highest step of one atom's removal didn't predict the measured activation energies of eight whole etches of Si and SiO₂, and missed our mark. Three of those, all by halogens or their atoms, had a stage for which no path to a stable product was found, and the other five were off by 0.8 eV on average (about 80%). RPBE has no dispersion term, so can put a state that dispersion binds, as it does a large adsorbed molecule, far too high. The methods' agreement is therefore also counted without it."}], "members": [{"member": "F", "r²SCAN+rVV10": 1.54, "CCSD(T) on a cluster": 1.85, "HSE06-D3(BJ)": 1.66, "rev-vdW-DF2": 1.48, "RPBE": 1.54, "ωB97M-V": 1.73}, {"member": "Cl", "r²SCAN+rVV10": 1.65, "CCSD(T) on a cluster": 1.9, "HSE06-D3(BJ)": 1.71, "rev-vdW-DF2": 1.53, "RPBE": 2.2, "ωB97M-V": 1.81}, {"member": "Br", "note": "Its own record lists a doubt. The path's start lies 0.94 eV above the adsorbed complex. No path up to it was converged, so a higher saddle may lie there. Its highest saddle adds the acid across the bond the other way round, and the H and the halogen then change places. ", "r²SCAN+rVV10": 1.75, "HSE06-D3(BJ)": 1.72, "rev-vdW-DF2": 1.64, "RPBE": 2.35, "ωB97M-V": 1.93}], "agreement": {"margin": 0.03, "all methods but CCSD(T) on a cluster and RPBE": {"on_each_member's_sign": {"agree": 3, "disagree": 0}, "on_each_pair's_order": {"agree": 2, "disagree": 0, "too_close_to_tell": 1}}, "all methods": {"on_each_member's_sign": {"agree": 3, "disagree": 0}, "on_each_pair's_order": {"agree": 2, "disagree": 0, "too_close_to_tell": 1}}, "HSE06-D3(BJ) against r²SCAN+rVV10": {"on_each_member's_sign": {"agree": 3, "disagree": 0}, "on_each_pair's_order": {"agree": 2, "disagree": 0, "too_close_to_tell": 1}, "mean_difference": 0.05, "mean_absolute_difference_as_percent_of_the_mean_size": 4.3, "mean_absolute_difference_in_changes_between_members_as_percent_of_their_mean_size": 71.4}, "rev-vdW-DF2 against r²SCAN+rVV10": {"on_each_member's_sign": {"agree": 3, "disagree": 0}, "on_each_pair's_order": {"agree": 3, "disagree": 0}, "mean_difference": -0.0967, "mean_absolute_difference_as_percent_of_the_mean_size": 5.9, "mean_absolute_difference_in_changes_between_members_as_percent_of_their_mean_size": 28.6}, "ωB97M-V against r²SCAN+rVV10": {"on_each_member's_sign": {"agree": 3, "disagree": 0}, "on_each_pair's_order": {"agree": 3, "disagree": 0}, "mean_difference": 0.177, "mean_absolute_difference_as_percent_of_the_mean_size": 10.7, "mean_absolute_difference_in_changes_between_members_as_percent_of_their_mean_size": 14.3}, "RPBE against r²SCAN+rVV10": {"on_each_member's_sign": {"agree": 3, "disagree": 0}, "on_each_pair's_order": {"agree": 3, "disagree": 0}, "mean_difference": 0.383, "mean_absolute_difference_as_percent_of_the_mean_size": 23.3, "mean_absolute_difference_in_changes_between_members_as_percent_of_their_mean_size": 285.7}, "CCSD(T) on a cluster against r²SCAN+rVV10": {"on_each_member's_sign": {"agree": 2, "disagree": 0}, "on_each_pair's_order": {"agree": 1, "disagree": 0}, "mean_difference": 0.28, "mean_absolute_difference_as_percent_of_the_mean_size": 17.6, "mean_absolute_difference_in_changes_between_members_as_percent_of_their_mean_size": 54.5}}}, {"quantity": "the largest rise on the whole way from the reactants to the products, any desorption included, in eV", "methods_and_checks": [{"for": ["F", "Cl"], "about": "Plane-wave PAW DFT on slabs in the DFT code, with no zero-point terms. A learned potential proposed the structures, r²SCAN+rVV10 converged them, and any other method is a single point on those. Where 17 saddles from the same search were set against experiments, mostly for small molecules on silicon and metals, r²SCAN+rVV10's energy from the gas was off by 0.38 eV on average (70% of their mean size), and too low in 16. Against seven measured activation energies of eliminations from silanes, halodisilanes and germanes in the gas, r²SCAN+rVV10 with zero-point terms was off by 0.18 eV on average (8%), and missed our mark on the changes between like reactions (0.28 eV off, or about 100% of their mean size). On those molecules ωB97M-V (7%) and CCSD(T) (5%) met our marks. The highest step of one atom's removal didn't predict the measured activation energies of eight whole etches of Si and SiO₂, and missed our mark. Three of those, all by halogens or their atoms, had a stage for which no path to a stable product was found, and the other five were off by 0.8 eV on average (about 80%). RPBE has no dispersion term, so can put a state that dispersion binds, as it does a large adsorbed molecule, far too high. The methods' agreement is therefore also counted without it. A value “on a cluster” is a hybrid's on the slab, corrected to the named method on a cluster that is cut from it, and so isn't independent of that hybrid's."}, {"for": ["Br"], "about": "Plane-wave PAW DFT on slabs in the DFT code, with no zero-point terms. A learned potential proposed the structures, r²SCAN+rVV10 converged them, and any other method is a single point on those. Where 17 saddles from the same search were set against experiments, mostly for small molecules on silicon and metals, r²SCAN+rVV10's energy from the gas was off by 0.38 eV on average (70% of their mean size), and too low in 16. Against seven measured activation energies of eliminations from silanes, halodisilanes and germanes in the gas, r²SCAN+rVV10 with zero-point terms was off by 0.18 eV on average (8%), and missed our mark on the changes between like reactions (0.28 eV off, or about 100% of their mean size). On those molecules ωB97M-V (7%) and CCSD(T) (5%) met our marks. The highest step of one atom's removal didn't predict the measured activation energies of eight whole etches of Si and SiO₂, and missed our mark. Three of those, all by halogens or their atoms, had a stage for which no path to a stable product was found, and the other five were off by 0.8 eV on average (about 80%). RPBE has no dispersion term, so can put a state that dispersion binds, as it does a large adsorbed molecule, far too high. The methods' agreement is therefore also counted without it."}], "members": [{"member": "F", "r²SCAN+rVV10": 1.54, "CCSD(T) on a cluster": 1.85, "HSE06-D3(BJ)": 1.66, "rev-vdW-DF2": 1.48, "RPBE": 1.54, "ωB97M-V": 1.73}, {"member": "Cl", "r²SCAN+rVV10": 1.65, "CCSD(T) on a cluster": 1.9, "HSE06-D3(BJ)": 1.71, "rev-vdW-DF2": 1.53, "RPBE": 2.28, "ωB97M-V": 1.81}, {"member": "Br", "note": "Its own record lists a doubt. Its highest saddle adds the acid across the bond the other way round, and the H and the halogen then change places. ", "r²SCAN+rVV10": 1.75, "HSE06-D3(BJ)": 1.72, "rev-vdW-DF2": 1.64, "RPBE": 2.43, "ωB97M-V": 1.93}], "agreement": {"margin": 0.03, "all methods but CCSD(T) on a cluster and RPBE": {"on_each_member's_sign": {"agree": 3, "disagree": 0}, "on_each_pair's_order": {"agree": 2, "disagree": 0, "too_close_to_tell": 1}}, "all methods": {"on_each_member's_sign": {"agree": 3, "disagree": 0}, "on_each_pair's_order": {"agree": 2, "disagree": 0, "too_close_to_tell": 1}}, "HSE06-D3(BJ) against r²SCAN+rVV10": {"on_each_member's_sign": {"agree": 3, "disagree": 0}, "on_each_pair's_order": {"agree": 2, "disagree": 0, "too_close_to_tell": 1}, "mean_difference": 0.05, "mean_absolute_difference_as_percent_of_the_mean_size": 4.3, "mean_absolute_difference_in_changes_between_members_as_percent_of_their_mean_size": 71.4}, "rev-vdW-DF2 against r²SCAN+rVV10": {"on_each_member's_sign": {"agree": 3, "disagree": 0}, "on_each_pair's_order": {"agree": 3, "disagree": 0}, "mean_difference": -0.0967, "mean_absolute_difference_as_percent_of_the_mean_size": 5.9, "mean_absolute_difference_in_changes_between_members_as_percent_of_their_mean_size": 28.6}, "ωB97M-V against r²SCAN+rVV10": {"on_each_member's_sign": {"agree": 3, "disagree": 0}, "on_each_pair's_order": {"agree": 3, "disagree": 0}, "mean_difference": 0.177, "mean_absolute_difference_as_percent_of_the_mean_size": 10.7, "mean_absolute_difference_in_changes_between_members_as_percent_of_their_mean_size": 14.3}, "RPBE against r²SCAN+rVV10": {"on_each_member's_sign": {"agree": 3, "disagree": 0}, "on_each_pair's_order": {"agree": 3, "disagree": 0}, "mean_difference": 0.437, "mean_absolute_difference_as_percent_of_the_mean_size": 26.5, "mean_absolute_difference_in_changes_between_members_as_percent_of_their_mean_size": 323.8}, "CCSD(T) on a cluster against r²SCAN+rVV10": {"on_each_member's_sign": {"agree": 2, "disagree": 0}, "on_each_pair's_order": {"agree": 1, "disagree": 0}, "mean_difference": 0.28, "mean_absolute_difference_as_percent_of_the_mean_size": 17.6, "mean_absolute_difference_in_changes_between_members_as_percent_of_their_mean_size": 54.5}}}, {"quantity": "the saddle's energy from the gas, in eV", "methods_and_checks": [{"for": ["F", "Cl"], "about": "Plane-wave PAW DFT on slabs in the DFT code, with no zero-point terms. A learned potential proposed the structures, r²SCAN+rVV10 converged them, and any other method is a single point on those. Where 17 saddles from the same search were set against experiments, mostly for small molecules on silicon and metals, r²SCAN+rVV10's energy from the gas was off by 0.38 eV on average (70% of their mean size), and too low in 16. Against seven measured activation energies of eliminations from silanes, halodisilanes and germanes in the gas, r²SCAN+rVV10 with zero-point terms was off by 0.18 eV on average (8%), and missed our mark on the changes between like reactions (0.28 eV off, or about 100% of their mean size). On those molecules ωB97M-V (7%) and CCSD(T) (5%) met our marks. The highest step of one atom's removal didn't predict the measured activation energies of eight whole etches of Si and SiO₂, and missed our mark. Three of those, all by halogens or their atoms, had a stage for which no path to a stable product was found, and the other five were off by 0.8 eV on average (about 80%). RPBE has no dispersion term, so can put a state that dispersion binds, as it does a large adsorbed molecule, far too high. The methods' agreement is therefore also counted without it. A value “on a cluster” is a hybrid's on the slab, corrected to the named method on a cluster that is cut from it, and so isn't independent of that hybrid's."}, {"for": ["Br"], "about": "Plane-wave PAW DFT on slabs in the DFT code, with no zero-point terms. A learned potential proposed the structures, r²SCAN+rVV10 converged them, and any other method is a single point on those. Where 17 saddles from the same search were set against experiments, mostly for small molecules on silicon and metals, r²SCAN+rVV10's energy from the gas was off by 0.38 eV on average (70% of their mean size), and too low in 16. Against seven measured activation energies of eliminations from silanes, halodisilanes and germanes in the gas, r²SCAN+rVV10 with zero-point terms was off by 0.18 eV on average (8%), and missed our mark on the changes between like reactions (0.28 eV off, or about 100% of their mean size). On those molecules ωB97M-V (7%) and CCSD(T) (5%) met our marks. The highest step of one atom's removal didn't predict the measured activation energies of eight whole etches of Si and SiO₂, and missed our mark. Three of those, all by halogens or their atoms, had a stage for which no path to a stable product was found, and the other five were off by 0.8 eV on average (about 80%). RPBE has no dispersion term, so can put a state that dispersion binds, as it does a large adsorbed molecule, far too high. The methods' agreement is therefore also counted without it."}], "members": [{"member": "F", "r²SCAN+rVV10": 1.12, "CCSD(T) on a cluster": 1.48, "HSE06-D3(BJ)": 1.34, "rev-vdW-DF2": 1.15, "RPBE": 1.53, "ωB97M-V": 1.32}, {"member": "Cl", "r²SCAN+rVV10": 1.49, "CCSD(T) on a cluster": 1.74, "HSE06-D3(BJ)": 1.54, "rev-vdW-DF2": 1.39, "RPBE": 2.28, "ωB97M-V": 1.66}, {"member": "Br", "note": "Its own record lists a doubt. Its highest saddle adds the acid across the bond the other way round, and the H and the halogen then change places. ", "r²SCAN+rVV10": 1.54, "HSE06-D3(BJ)": 1.5, "rev-vdW-DF2": 1.47, "RPBE": 2.43, "ωB97M-V": 1.73}], "agreement": {"margin": 0.03, "all methods but CCSD(T) on a cluster and RPBE": {"on_each_member's_sign": {"agree": 3, "disagree": 0}, "on_each_pair's_order": {"agree": 2, "disagree": 1}}, "all methods": {"on_each_member's_sign": {"agree": 3, "disagree": 0}, "on_each_pair's_order": {"agree": 2, "disagree": 1}}, "HSE06-D3(BJ) against r²SCAN+rVV10": {"on_each_member's_sign": {"agree": 3, "disagree": 0}, "on_each_pair's_order": {"agree": 2, "disagree": 1}, "mean_difference": 0.0767, "mean_absolute_difference_as_percent_of_the_mean_size": 7.5, "mean_absolute_difference_in_changes_between_members_as_percent_of_their_mean_size": 61.9}, "rev-vdW-DF2 against r²SCAN+rVV10": {"on_each_member's_sign": {"agree": 3, "disagree": 0}, "on_each_pair's_order": {"agree": 3, "disagree": 0}, "mean_difference": -0.0467, "mean_absolute_difference_as_percent_of_the_mean_size": 4.8, "mean_absolute_difference_in_changes_between_members_as_percent_of_their_mean_size": 31.0}, "ωB97M-V against r²SCAN+rVV10": {"on_each_member's_sign": {"agree": 3, "disagree": 0}, "on_each_pair's_order": {"agree": 3, "disagree": 0}, "mean_difference": 0.187, "mean_absolute_difference_as_percent_of_the_mean_size": 13.5, "mean_absolute_difference_in_changes_between_members_as_percent_of_their_mean_size": 7.1}, "RPBE against r²SCAN+rVV10": {"on_each_member's_sign": {"agree": 3, "disagree": 0}, "on_each_pair's_order": {"agree": 3, "disagree": 0}, "mean_difference": 0.697, "mean_absolute_difference_as_percent_of_the_mean_size": 50.4, "mean_absolute_difference_in_changes_between_members_as_percent_of_their_mean_size": 114.3}, "CCSD(T) on a cluster against r²SCAN+rVV10": {"on_each_member's_sign": {"agree": 2, "disagree": 0}, "on_each_pair's_order": {"agree": 1, "disagree": 0}, "mean_difference": 0.305, "mean_absolute_difference_as_percent_of_the_mean_size": 23.4, "mean_absolute_difference_in_changes_between_members_as_percent_of_their_mean_size": 29.7}}}, {"quantity": "the adsorption energy, in eV", "methods_and_checks": [{"for": ["F", "Cl"], "about": "Plane-wave PAW DFT on slabs in the DFT code, with no zero-point terms. A learned potential proposed the structures, r²SCAN+rVV10 converged them, and any other method is a single point on those. Where 17 saddles from the same search were set against experiments, mostly for small molecules on silicon and metals, r²SCAN+rVV10's energy from the gas was off by 0.38 eV on average (70% of their mean size), and too low in 16. Against seven measured activation energies of eliminations from silanes, halodisilanes and germanes in the gas, r²SCAN+rVV10 with zero-point terms was off by 0.18 eV on average (8%), and missed our mark on the changes between like reactions (0.28 eV off, or about 100% of their mean size). On those molecules ωB97M-V (7%) and CCSD(T) (5%) met our marks. The highest step of one atom's removal didn't predict the measured activation energies of eight whole etches of Si and SiO₂, and missed our mark. Three of those, all by halogens or their atoms, had a stage for which no path to a stable product was found, and the other five were off by 0.8 eV on average (about 80%). RPBE has no dispersion term, so can put a state that dispersion binds, as it does a large adsorbed molecule, far too high. The methods' agreement is therefore also counted without it. A value “on a cluster” is a hybrid's on the slab, corrected to the named method on a cluster that is cut from it, and so isn't independent of that hybrid's."}, {"for": ["Br"], "about": "Plane-wave PAW DFT on slabs in the DFT code, with no zero-point terms. A learned potential proposed the structures, r²SCAN+rVV10 converged them, and any other method is a single point on those. Where 17 saddles from the same search were set against experiments, mostly for small molecules on silicon and metals, r²SCAN+rVV10's energy from the gas was off by 0.38 eV on average (70% of their mean size), and too low in 16. Against seven measured activation energies of eliminations from silanes, halodisilanes and germanes in the gas, r²SCAN+rVV10 with zero-point terms was off by 0.18 eV on average (8%), and missed our mark on the changes between like reactions (0.28 eV off, or about 100% of their mean size). On those molecules ωB97M-V (7%) and CCSD(T) (5%) met our marks. The highest step of one atom's removal didn't predict the measured activation energies of eight whole etches of Si and SiO₂, and missed our mark. Three of those, all by halogens or their atoms, had a stage for which no path to a stable product was found, and the other five were off by 0.8 eV on average (about 80%). RPBE has no dispersion term, so can put a state that dispersion binds, as it does a large adsorbed molecule, far too high. The methods' agreement is therefore also counted without it."}], "members": [{"member": "F", "r²SCAN+rVV10": -0.42, "CCSD(T) on a cluster": -0.37, "HSE06-D3(BJ)": -0.32, "rev-vdW-DF2": -0.34, "RPBE": -0.01, "ωB97M-V": -0.41}, {"member": "Cl", "r²SCAN+rVV10": -0.16, "CCSD(T) on a cluster": -0.15, "HSE06-D3(BJ)": -0.16, "rev-vdW-DF2": -0.14, "RPBE": 0.07, "ωB97M-V": -0.16}, {"member": "Br", "note": "Its own record lists a doubt.", "r²SCAN+rVV10": -0.21, "HSE06-D3(BJ)": -0.22, "rev-vdW-DF2": -0.17, "RPBE": 0.09, "ωB97M-V": -0.2}], "agreement": {"margin": 0.03, "all methods but CCSD(T) on a cluster and RPBE": {"on_each_member's_sign": {"agree": 3, "disagree": 0}, "on_each_pair's_order": {"agree": 2, "disagree": 0, "too_close_to_tell": 1}}, "all methods": {"on_each_member's_sign": {"agree": 0, "disagree": 2, "too_close_to_tell": 1}, "on_each_pair's_order": {"agree": 2, "disagree": 0, "too_close_to_tell": 1}}, "HSE06-D3(BJ) against r²SCAN+rVV10": {"on_each_member's_sign": {"agree": 3, "disagree": 0}, "on_each_pair's_order": {"agree": 3, "disagree": 0}, "mean_difference": 0.03, "mean_absolute_difference_as_percent_of_the_mean_size": 13.9, "mean_absolute_difference_in_changes_between_members_as_percent_of_their_mean_size": 42.3}, "rev-vdW-DF2 against r²SCAN+rVV10": {"on_each_member's_sign": {"agree": 3, "disagree": 0}, "on_each_pair's_order": {"agree": 2, "disagree": 0, "too_close_to_tell": 1}, "mean_difference": 0.0467, "mean_absolute_difference_as_percent_of_the_mean_size": 17.7, "mean_absolute_difference_in_changes_between_members_as_percent_of_their_mean_size": 23.1}, "ωB97M-V against r²SCAN+rVV10": {"on_each_member's_sign": {"agree": 3, "disagree": 0}, "on_each_pair's_order": {"agree": 3, "disagree": 0}, "mean_difference": 0.00667, "mean_absolute_difference_as_percent_of_the_mean_size": 2.5, "mean_absolute_difference_in_changes_between_members_as_percent_of_their_mean_size": 3.8}, "RPBE against r²SCAN+rVV10": {"on_each_member's_sign": {"agree": 0, "disagree": 2, "too_close_to_tell": 1}, "on_each_pair's_order": {"agree": 2, "disagree": 0, "too_close_to_tell": 1}, "mean_difference": 0.313, "mean_absolute_difference_as_percent_of_the_mean_size": 119.0, "mean_absolute_difference_in_changes_between_members_as_percent_of_their_mean_size": 69.2}, "CCSD(T) on a cluster against r²SCAN+rVV10": {"on_each_member's_sign": {"agree": 2, "disagree": 0}, "on_each_pair's_order": {"agree": 1, "disagree": 0}, "mean_difference": 0.03, "mean_absolute_difference_as_percent_of_the_mean_size": 10.3, "mean_absolute_difference_in_changes_between_members_as_percent_of_their_mean_size": 15.4}}}, {"quantity": "the reaction energy, in eV", "methods_and_checks": [{"for": ["F", "Cl"], "about": "Plane-wave PAW DFT on slabs in the DFT code, with no zero-point terms. A learned potential proposed the structures, r²SCAN+rVV10 converged them, and any other method is a single point on those. Where 17 saddles from the same search were set against experiments, mostly for small molecules on silicon and metals, r²SCAN+rVV10's energy from the gas was off by 0.38 eV on average (70% of their mean size), and too low in 16. Against seven measured activation energies of eliminations from silanes, halodisilanes and germanes in the gas, r²SCAN+rVV10 with zero-point terms was off by 0.18 eV on average (8%), and missed our mark on the changes between like reactions (0.28 eV off, or about 100% of their mean size). On those molecules ωB97M-V (7%) and CCSD(T) (5%) met our marks. The highest step of one atom's removal didn't predict the measured activation energies of eight whole etches of Si and SiO₂, and missed our mark. Three of those, all by halogens or their atoms, had a stage for which no path to a stable product was found, and the other five were off by 0.8 eV on average (about 80%). RPBE has no dispersion term, so can put a state that dispersion binds, as it does a large adsorbed molecule, far too high. The methods' agreement is therefore also counted without it. A value “on a cluster” is a hybrid's on the slab, corrected to the named method on a cluster that is cut from it, and so isn't independent of that hybrid's."}, {"for": ["Br"], "about": "Plane-wave PAW DFT on slabs in the DFT code, with no zero-point terms. A learned potential proposed the structures, r²SCAN+rVV10 converged them, and any other method is a single point on those. Where 17 saddles from the same search were set against experiments, mostly for small molecules on silicon and metals, r²SCAN+rVV10's energy from the gas was off by 0.38 eV on average (70% of their mean size), and too low in 16. Against seven measured activation energies of eliminations from silanes, halodisilanes and germanes in the gas, r²SCAN+rVV10 with zero-point terms was off by 0.18 eV on average (8%), and missed our mark on the changes between like reactions (0.28 eV off, or about 100% of their mean size). On those molecules ωB97M-V (7%) and CCSD(T) (5%) met our marks. The highest step of one atom's removal didn't predict the measured activation energies of eight whole etches of Si and SiO₂, and missed our mark. Three of those, all by halogens or their atoms, had a stage for which no path to a stable product was found, and the other five were off by 0.8 eV on average (about 80%). RPBE has no dispersion term, so can put a state that dispersion binds, as it does a large adsorbed molecule, far too high. The methods' agreement is therefore also counted without it."}], "members": [{"member": "F", "r²SCAN+rVV10": -0.83, "CCSD(T) on a cluster": -0.73, "HSE06-D3(BJ)": -0.56, "rev-vdW-DF2": -0.67, "RPBE": -0.23, "ωB97M-V": -0.83}, {"member": "Cl", "r²SCAN+rVV10": 0.13, "CCSD(T) on a cluster": 0.15, "HSE06-D3(BJ)": 0.21, "rev-vdW-DF2": 0.17, "RPBE": 0.96, "ωB97M-V": 0.03}, {"member": "Br", "note": "Its own record lists a doubt.", "r²SCAN+rVV10": 0.54, "HSE06-D3(BJ)": 0.52, "rev-vdW-DF2": 0.56, "RPBE": 1.52, "ωB97M-V": 0.4}], "agreement": {"margin": 0.03, "all methods but CCSD(T) on a cluster and RPBE": {"on_each_member's_sign": {"agree": 2, "disagree": 0, "too_close_to_tell": 1}, "on_each_pair's_order": {"agree": 3, "disagree": 0}}, "all methods": {"on_each_member's_sign": {"agree": 2, "disagree": 0, "too_close_to_tell": 1}, "on_each_pair's_order": {"agree": 3, "disagree": 0}}, "HSE06-D3(BJ) against r²SCAN+rVV10": {"on_each_member's_sign": {"agree": 3, "disagree": 0}, "on_each_pair's_order": {"agree": 3, "disagree": 0}, "mean_difference": 0.11, "mean_absolute_difference_as_percent_of_the_mean_size": 24.7, "mean_absolute_difference_in_changes_between_members_as_percent_of_their_mean_size": 21.2}, "rev-vdW-DF2 against r²SCAN+rVV10": {"on_each_member's_sign": {"agree": 3, "disagree": 0}, "on_each_pair's_order": {"agree": 3, "disagree": 0}, "mean_difference": 0.0733, "mean_absolute_difference_as_percent_of_the_mean_size": 14.7, "mean_absolute_difference_in_changes_between_members_as_percent_of_their_mean_size": 10.2}, "ωB97M-V against r²SCAN+rVV10": {"on_each_member's_sign": {"agree": 2, "disagree": 0, "too_close_to_tell": 1}, "on_each_pair's_order": {"agree": 3, "disagree": 0}, "mean_difference": -0.08, "mean_absolute_difference_as_percent_of_the_mean_size": 16.0, "mean_absolute_difference_in_changes_between_members_as_percent_of_their_mean_size": 10.2}, "RPBE against r²SCAN+rVV10": {"on_each_member's_sign": {"agree": 3, "disagree": 0}, "on_each_pair's_order": {"agree": 3, "disagree": 0}, "mean_difference": 0.803, "mean_absolute_difference_as_percent_of_the_mean_size": 160.7, "mean_absolute_difference_in_changes_between_members_as_percent_of_their_mean_size": 27.7}, "CCSD(T) on a cluster against r²SCAN+rVV10": {"on_each_member's_sign": {"agree": 2, "disagree": 0}, "on_each_pair's_order": {"agree": 1, "disagree": 0}, "mean_difference": 0.06, "mean_absolute_difference_as_percent_of_the_mean_size": 12.5, "mean_absolute_difference_in_changes_between_members_as_percent_of_their_mean_size": 8.3}}}]}